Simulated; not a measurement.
{"formula": "MoSeS", "space_group": "P6_3mc", "property": "Raman spectrum", "method": {"name": "harmonic modes at Γ, from force constants by displacements in r²SCAN+rVV10, and Born charges and Raman tensors by perturbation theory in r²SCAN, with Placzek's formula for a powder's areas at 532 nm and 300 K, off resonance", "program": "The DFT code, with our own scripts for the modes, their symmetries and their areas", "known_error": "In our tests on 40 insulators, half of 110 measured Raman lines were met within 1.4%, and nine in ten within 7%; the line of largest area was the one that is measured strongest in 8 of 10 crystals (whose spectra we took from memory), and no efficiency was set against a measured one."}, "notes": ["Strongest means of largest area. Widths aren't calculated, and a narrow line may stand taller.", "Only a few kinds of bond are examined in naming a mode's motion, so it may also stretch others.", "Polar modes are given at their transverse frequencies, with only the Raman area that is scattered within about 15 cm⁻¹ of those. Their longitudinal and oblique waves scatter at other frequencies, and are left out of the lines, the total and the shares."], "caution": "Some of these results are doubtful; see the notes after them.", "values": {"lines_allowed_by_symmetry": 7, "strongest_line_cm-1": 297, "strongest_line_percent_of_area": 64, "strongest_line_efficiency_1e-9_per_cm_per_sr": 3500, "total_efficiency_1e-9_per_cm_per_sr": 5400, "lines": [{"frequency_cm-1": 28, "symmetry": "E2", "area_percent_of_strongest": null, "kinetic_energy_and_motion": "Mo 46%, Se 39%, S 15%"}, {"frequency_cm-1": 207, "symmetry": "E2", "area_percent_of_strongest": 2, "kinetic_energy_and_motion": "Se 57%, S 28%, Mo 15%; stretches Mo–Se"}, {"frequency_cm-1": 208, "symmetry": "E1", "area_percent_of_strongest": "<1", "kinetic_energy_and_motion": "Se 58%, S 27%, Mo 15%; stretches Mo–Se"}, {"frequency_cm-1": 297, "symmetry": "A1", "area_percent_of_strongest": 100, "kinetic_energy_and_motion": "Se 61%, Mo 21%, S 18%; stretches Mo–Se"}, {"frequency_cm-1": 353, "symmetry": "E2", "area_percent_of_strongest": 48, "kinetic_energy_and_motion": "S 57%, Mo 38%; stretches Mo–S"}, {"frequency_cm-1": 353, "symmetry": "E1", "area_percent_of_strongest": "<1", "kinetic_energy_and_motion": "S 57%, Mo 38%; stretches Mo–S"}, {"frequency_cm-1": 441, "symmetry": "A1", "area_percent_of_strongest": 5, "kinetic_energy_and_motion": "S 67%, Mo 32%; stretches Mo–S"}], "optical_modes_by_where_symmetry_allows_them": {"Raman": "3E2", "Raman and infrared": "2A1 + 2E1", "neither Raman nor infrared": "3B1"}, "mean_electronic_permittivity": 12.44}, "structure": {"cell": {"a": 3.238, "c": 12.733}, "sites": [["Mo", "2b", "1/3", "2/3", 0], ["Se", "2b", "1/3", "2/3", 0.367], ["S", "2b", "1/3", "2/3", 0.6195]], "relaxed_in": "r²SCAN+rVV10", "starting_structure": "a calculated one from the Open Quantum Materials Database"}, "ground_state": {"method": "r²SCAN+rVV10", "program": "dft", "energy_above_hull_meV_per_atom": 6, "magnetic_order": "none"}, "notes_on_the_results": {"notes": ["Its lines under 50 cm⁻¹ aren't counted among the strongest, in the shares or in the efficiencies. They lie close to the laser's own line, and their areas go nearly as the inverse square of an unsure frequency. As calculated, and in percent of the strongest line above 50 cm⁻¹, the area is 12 at 28 cm⁻¹.", "In the vibration at 297 cm⁻¹, with the largest move of an atom taken as 0.1 Å, the first-order changes of length include +0.02 Å for Mo–S (2.41 Å long) and +0.10 Å for Mo–Se (2.52 Å long).", "With a least direct gap of only 1.62 eV in r²SCAN+rVV10, the Raman strengths are rough, and in our test a gap of 1.2 eV gave ZnO the wrong strongest line. They grow fast as a gap narrows, so any error in the gap shows in them, and a laser of 2.33 eV that is near the real gap, or above it, gives other strengths, by resonance.", "A separate calculation of its harmonic spectrum, by frozen waves, found no imaginary mode at its own wavevectors.", "The remaining notes are on the crystal's structure and ground state.", "At its size, the gap in r²SCAN+rVV10 is typically 20 to 40% too narrow, by our tests, and can be under half the real one."]}, "run_times": {"this_property": ["r²SCAN+rVV10 finite-difference Γ-point phonons with their ground state (6 atoms, 243 k-points): 18 s on 16 vCPUs (AMD EPYC).", "r²SCAN DFPT permittivity and Born charges with their ground state (6 atoms, 243 k-points, further k-points of its own for the field's response): 13 s on 4 vCPUs (AMD EPYC).", "r²SCAN DFPT Raman tensors and χ⁽²⁾ with their ground state (6 atoms, 98 k-points, 243-point k-mesh for the density and further k-points of its own for the field's response): 70 s on 16 vCPUs (AMD EPYC).", "Together these used 24 vCPU-minutes."]}}